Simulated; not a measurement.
{"guest": "Rh", "face": "Pd(111)", "about": "Rh in place of Pd, from the face inwards. That bears on whether it gathers at the face of a growing film of Pd, or is buried in it.", "method": "Plane-wave PAW DFT in VASP 6.6.1, with its usual datasets at 450 eV. rev-vdW-DF2 made the structures, from the proposals of the learned potential PET-MAD. RPBE, BEEF-vdW and r²SCAN+rVV10 are single points on those, with all lengths scaled to each one's own lattice. The face is an ideal one, in a small cell with no other defect, and energies are electronic unless they say otherwise. The slab is Pd54, 11.3 Å thick with its lowest 18 atoms held, in a cell of 0.60 nm² by 24.8 Å. Its k-mesh is 3×3 for structures and 4×4 shifted for energies, which are extrapolated from a Gaussian smearing of 0.2 eV, and have a dipole correction. The slab's runs have no spin, and each state was tested for a magnet from one start in rev-vdW-DF2. Against rev-vdW-DF2's, lengths are +1.8% in RPBE, +1.8% in BEEF-vdW, -0.3% in r²SCAN+rVV10. The guest is counted from solid Rh, and the atom that it replaces from solid Pd.", "search": "One Pd atom was replaced in each of 3 of its planes. At each site, PET-MAD relaxed 32 starts up to 1.5 Å off the site, and DFT the lowest one or two that stayed within 2.4 Å of it and left the other atoms on theirs. Any structure in which whole planes of the film had slid was set aside, even if lower, since these values are for the unfaulted film. The guest may be lower between the atoms, on top of the face, or where a neighbour has filled the site, none of which is sought here, and nor is any barrier.", "known_errors": ["Our check against measurements, mostly quoted ones, had only lone atoms in pure metals, with no halogen and only two on a lattice site. It added the interstitials' zero-point energies. For the deepest H's energy against the enthalpy of solution in the bulk, in 14 cases (H), rev-vdW-DF2 was off by a mean 0.11 eV (24% of their mean size), and by 21% in the changes between them, which met our mark. The first figure is 42% in RPBE, 52% in BEEF-vdW and 23% in r²SCAN+rVV10. For the face's state against the deepest, beside the enthalpy of segregation, in 15 cases (C, S, Si and H), rev-vdW-DF2 was off by a mean 0.29 eV (23% of their mean size), and by 56% in the changes between them, which missed our mark. The first figure is 25% in RPBE, 25% in BEEF-vdW and 30% in r²SCAN+rVV10. Those on a lattice site were off by 0.70 eV (50%) and 0.75 eV (79%), against measurements that we had marked beforehand as weak.", "In random samples, the differences between a case's states and tops moved by a mean 0.01 eV (1% of their mean size) and at most 0.10 eV, in 174 cases, with two more k-points each way in rev-vdW-DF2. Lone atoms' formation energies then moved by a mean 0.01 eV (1% of their mean size) and at most 0.14 eV, in 171 cases. The Bader charges' grid wasn't tested.", "Our DFT code, a second code with its own datasets, differed on the energies between states and tops by a mean 0.02 eV (1% of their mean size) and at most 0.14 eV, in 122 cases, and in r²SCAN+rVV10 by a mean 0.02 eV (1% of their mean size) and at most 0.15 eV, in 122 cases. It didn't repeat the formation energies.", "On lattice sites, a larger slab moved those differences in rev-vdW-DF2 by a mean 0.11 eV (13% of their mean size) and at most 0.53 eV, in 18 cases, and the formation energies by a mean 0.09 eV (5% of their mean size) and at most 0.59 eV, in 20 cases.", "Between the atoms, a larger slab moved those differences in rev-vdW-DF2 by a mean 0.08 eV (4% of their mean size) and at most 0.37 eV, in 9 cases, and the formation energies by a mean 0.05 eV (4% of their mean size) and at most 0.20 eV, in 9 cases.", "With three times the starts, on the same potential, 1 of 119 states and 1 of 15 tops were new or over 0.05 eV lower."], "sites": [{"site_under_the_outermost_atoms_Å": 0.0, "the_guest_lies": "in the site", "formation_energy_eV": {"rev-vdW-DF2": 0.58, "RPBE": 0.59, "BEEF-vdW": 0.6, "r²SCAN+rVV10": 0.62, "range": "0.04 eV, 7% of their mean size", "signs": "agree"}, "energy_over_that_at_4.5_Å_eV": {"rev-vdW-DF2": 0.32, "RPBE": 0.31, "BEEF-vdW": 0.31, "r²SCAN+rVV10": 0.33, "range": "0.02 eV, 6% of their mean size", "signs": "agree"}, "in_rev-vdW-DF2": {"move_off_the_site_Å": 0.13, "height_over_the_clean_face's_outermost_atoms_Å": -0.13, "nearest_neighbours_Å": {"Pd": [2.67, 2.67, 2.67, 2.75, 2.75, 2.75, 2.75, 2.75, 2.75]}, "bader_charge_e": 0.07, "largest_move_of_a_film_atom_Å": 0.03, "it_and_its_neighbours_Å": "Rh 0.00 0.00 -0.13; Pd 1.38 0.80 -2.27; Pd -1.38 0.80 -2.27; Pd 0.00 -1.60 -2.27; Pd 1.37 2.37 0.01; Pd 2.74 0.00 0.01; Pd -1.37 2.37 0.01; Pd 1.37 -2.38 0.01; Pd -1.37 -2.38 0.01; Pd -2.74 0.00 0.01"}}, {"site_under_the_outermost_atoms_Å": 2.3, "the_guest_lies": "in the site", "formation_energy_eV": {"rev-vdW-DF2": 0.28, "RPBE": 0.29, "BEEF-vdW": 0.3, "r²SCAN+rVV10": 0.3, "range": "0.02 eV, 7% of their mean size", "signs": "agree"}, "energy_over_that_at_4.5_Å_eV": {"rev-vdW-DF2": 0.01, "RPBE": 0.01, "BEEF-vdW": 0.01, "r²SCAN+rVV10": 0.01, "range": "0.00 eV, of values near zero", "signs": "too near zero to tell"}, "in_rev-vdW-DF2": {"move_off_the_site_Å": 0.01, "height_over_the_clean_face's_outermost_atoms_Å": -2.27, "nearest_neighbours_Å": {"Pd": [2.73, 2.73, 2.74, 2.74, 2.74, 2.74, 2.76, 2.76, 2.76, 2.76, 2.76, 2.76]}, "bader_charge_e": 0.14, "largest_move_of_a_film_atom_Å": 0.03, "it_and_its_neighbours_Å": "Rh 0.00 0.00 -2.27; Pd 1.37 0.79 -4.49; Pd -1.37 0.79 -4.50; Pd 0.00 -1.59 -4.49; Pd -1.37 -0.79 -0.03; Pd 1.37 -0.79 -0.03; Pd 0.00 1.59 -0.03; Pd 2.76 0.00 -2.27; Pd -1.38 2.39 -2.27; Pd 1.38 -2.39 -2.27; Pd -1.38 -2.39 -2.27; Pd 1.38 2.39 -2.27; Pd -2.76 0.00 -2.27"}}, {"site_under_the_outermost_atoms_Å": 4.5, "the_guest_lies": "in the site", "formation_energy_eV": {"rev-vdW-DF2": 0.27, "RPBE": 0.28, "BEEF-vdW": 0.29, "r²SCAN+rVV10": 0.29, "range": "0.02 eV, 7% of their mean size", "signs": "agree"}, "in_rev-vdW-DF2": {"move_off_the_site_Å": 0.0, "height_over_the_clean_face's_outermost_atoms_Å": -4.51, "nearest_neighbours_Å": {"Pd": [2.73, 2.73, 2.73, 2.75, 2.75, 2.75, 2.76, 2.76, 2.76, 2.76, 2.76, 2.76]}, "bader_charge_e": 0.11, "largest_move_of_a_film_atom_Å": 0.03, "it_and_its_neighbours_Å": "Rh 0.00 0.00 -4.51; Pd -1.37 -0.79 -2.29; Pd 1.38 -0.79 -2.29; Pd 0.00 1.59 -2.29; Pd 1.37 0.79 -6.75; Pd -1.37 0.79 -6.75; Pd 0.00 -1.59 -6.75; Pd -1.38 2.39 -4.52; Pd 1.38 2.39 -4.52; Pd -2.76 0.00 -4.52; Pd 2.76 0.00 -4.52; Pd -1.38 -2.39 -4.52; Pd 1.38 -2.39 -4.52"}}], "run_times": ["rev-vdW-DF2 single points on a crystal at several volumes in VASP, 2 runs (1 atoms): 361 to 374 s each on 16 vCPUs (AMD EPYC).", "RPBE single points on a crystal at several volumes in VASP, 2 runs (1 atoms): 25 to 28 s each on 16 vCPUs (AMD EPYC, Intel Xeon).", "BEEF-vdW single points on a crystal at several volumes in VASP, 2 runs (1 atoms): 225 to 242 s each on 16 vCPUs (Intel Xeon).", "r²SCAN+rVV10 single points on a crystal at several volumes in VASP, 2 runs (1 atoms): 82 to 84 s each on 16 vCPUs (AMD EPYC).", "a search with the learned potential PET-MAD, 4 runs (54 atoms): 36 to 61 s each on 16 vCPUs (AMD EPYC).", "rev-vdW-DF2 relaxation of a slab in VASP, with the learned potential PET-MAD choosing the steps, 5 runs (54 atoms): 592 to 777 s each on 16 vCPUs (AMD EPYC, Intel Xeon).", "rev-vdW-DF2 single point on a slab in VASP, with Bader's charges by critic2, 4 runs (54 atoms): 716 to 1,017 s each on 16 vCPUs (AMD EPYC, Intel Xeon).", "RPBE, BEEF-vdW and r²SCAN+rVV10 single points on a slab in VASP, 4 runs (54 atoms): 1,892 to 3,961 s each on 16 vCPUs (AMD EPYC, Intel Xeon).", "rev-vdW-DF2 test for spin in VASP, 4 runs (54 atoms): 1,271 to 3,283 s each on 16 vCPUs (AMD EPYC)."]}